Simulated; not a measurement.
{"formula": "SrSnO3", "space_group": "I4/mcm", "property": "point defect", "of": {"defect": "Sr on Sn's site"}, "method": {"name": "HSE06 supercell at one k-point, with the atoms held where r²SCAN left them after a search in PBEsol, and corrected for its size", "program": "VASP 6.6.1, with our DFT code for the band gap and the permittivities, and pydefect 0.10.1 for the correction", "known_error": "This sort of defect wasn't checked systematically, but donors' levels deeper than 0.1 eV were 0.3 eV from measured ones on average, and anion vacancies' 0.5 eV; it binds localised holes less deeply than our study in r²SCAN, by up to 2 eV in the widest gaps."}, "notes": ["Charges from 0 to −2 were calculated, in a supercell of 60 atoms whose images lie 9.9 Å apart. There, at one mean-value k-point, away from Γ, VASP relaxed nine defect structures with PBEsol, and then, with r²SCAN, the best at each charge that the defect held. A relaxation stops, often at its first step in the second functional, once it is predicted to gain under 4 meV more in the first or 8 meV in the second, and that gain is counted. One that runs out of steps may have up to 50 meV left. The size correction (after Kumagai and Oba) uses a static permittivity of 15.2 to 18.8 by axis.", "VASP then ran HSE06 on three of the defect's structures and on the perfect cell, with the atoms held. Those are the states that were stable in r²SCAN or might become so, and the hybrid hasn't tested any other charge. The valence-band top is the perfect cell's highest level, moved by r²SCAN's step from its k-point to the true top, and the gap of 3.5 eV is HSE06's by our DFT code. These values leave out spin–orbit coupling, which hardly changes the ground state's gap.", "This Sr has no valence electron left to give once the defect's charge is −2, so at 0 the further holes are on the host's atoms, some of which may have formed a new bond. Only the nearest neighbours are listed, so longer bonds may be left out.", "The remaining notes are on the crystal's structure and ground state.", "A real form can lie above another if it is made at high pressure or temperature. DFT can also misrank two forms, as r²SCAN puts rutile above anatase, and hcp Co above bcc.", "The gap in r²SCAN is typically 20 to 30% too narrow, by our tests."], "caution": "Some of these results are doubtful; see the notes after them.", "structure": {"cell": {"a": 5.675, "c": 8.225}, "sites": [["Sr", "4b", 0, 0.5, 0.25], ["Sn", "4c", 0, 0, 0], ["O", "4a", 0, 0, 0.25], ["O", "8h", 0.1979, 0.6979, 0]], "relaxed_in": "r²SCAN", "starting_structure": "a calculated one from the Materials Project"}, "values": {"host_band_gap_eV": 3.48, "stable_charges": [0, -1, -2], "further_charges_may_be_stable": true, "transition_levels": [{"charges": "0/-1", "above_valence_band_eV": 0.74, "below_conduction_band_eV": 2.74}, {"charges": "-1/-2", "above_valence_band_eV": 1.09, "below_conduction_band_eV": 2.39}]}, "ground_state": {"method": "r²SCAN", "program": "our DFT code", "energy_above_hull_meV_per_atom": 7, "magnetic_order": "none"}, "notes_on_the_results": {"notes": ["As the Fermi level rises through the gap, the defect's charge goes from 0 to −1, then −2. (0/−1) lies 0.74 eV above the valence-band top and 2.74 eV below the conduction-band bottom. (−1/−2) lies 1.09 eV above the valence-band top and 2.39 eV below the conduction-band bottom. No positive state was found to be stable in the gap.", "Counting from the valence-band top, the study from r²SCAN's energies, in the same gap, has (0/−1) unsettled at 0.16 eV; (−1/−2) at 1.56 eV. That study's energy at a charge of −1 isn't plain r²SCAN's, whose self-interaction tends to spread a carrier. The trapped hole's energy is taken from its orbital, as calculated in the same structure without that carrier.", "At a charge of −2, it has 6 O at 2.28 Å, where Sn had 6 O at 2.05 Å. At a charge of −1, with one unpaired electron and 89% of the atoms' spin on two O, it has 6 O at 2.27 to 2.34 Å, where Sn had 6 O at 2.05 Å. At a charge of 0, it has 6 O at 2.20 to 2.35 Å, where Sn had 6 O at 2.05 Å, and one O atom has moved 1.3 Å off its site.", "At a charge of 0, HSE06 leaves a force of 0.7 eV/Å, net of any in the perfect cell, on an atom, so that state might gain up to some tenths of an eV by relaxing. With self-interaction taken out, the study in r²SCAN traps a hole 1.56 eV from the valence-band top, at a charge of −1. Methods can differ by half an eV or more on such a carrier, even on one structure.", "No run was made at a positive charge, since the search stops where PBEsol shows no level of the defect's own for more holes, so such a state isn't ruled out.", "HSE06 often makes so wide a gap too narrow, by a few tenths of an eV or, in the widest, by over 2 eV, so levels may lie further from one edge or both than is given, and one just inside the true gap may be missed.", "The remaining notes are on the crystal's structure and ground state.", "The crystal lies 7 meV per atom above another structure of this formula, a measured one (COD 9014162) in space group Pnma."]}, "run_times": {"this_property": ["Our DFT code, HSE06 single point with band energies (10 atoms, 75 k-points, bands at 3 k-points): 27 s on 16 vCPUs (AMD EPYC).", "Our DFT code, r²SCAN single point with band energies (10 atoms, 5×5×5 k-mesh, bands at 4 k-points): 6 s on 4 vCPUs (AMD EPYC).", "Our DFT code, r²SCAN DFPT Γ-point phonons, permittivity and Born charges with their ground state (10 atoms, 5×5×5 k-mesh, further k-points of its own for the field's response): 19 s on 16 vCPUs (AMD EPYC).", "pydefect, finite-size charge corrections, 13 runs: 2 to 3 s each on 4 vCPUs, summing to 34 s.", "Its runs, timed or not, include those on the perfect crystal, and the semilocal search for the defect's structures."]}}